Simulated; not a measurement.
{"formula": "CuInS2", "space_group": "P-4m2", "property": "point defect", "of": {"defect": "Cu on In's site"}, "method": {"name": "r²SCAN supercell at one k-point, searched from several starting structures in PBEsol, corrected for its size, and set against HSE06's band edges, with the energies of the states that are stable or nearly so from a larger supercell of 96 atoms", "program": "VASP 6.6.1, with our DFT code for the band edges and the permittivity, and pydefect 0.10.1 for the correction", "known_error": "This sort of defect wasn't checked systematically, but donors' levels deeper than 0.1 eV were 0.4 eV from measured ones on average, and anion vacancies' 0.6 eV; formation energies were 0.5 eV off for Schottky and Frenkel pairs, nearly all in halides, and a like calculation of neutral oxygen vacancies was 0.8 eV off; those tests had no larger supercell."}, "notes": ["Charges from +2 to −4 were calculated, in a supercell of 48 atoms whose images lie 10.4 Å apart. There, at one mean-value k-point, away from Γ, VASP relaxed 23 defect structures with PBEsol, and then, with r²SCAN, the best at each charge that the defect held. A relaxation stops, often at its first step in the second functional, once it is predicted to gain under 4 meV more in the first or 8 meV in the second, and that gain is counted. One that runs out of steps may have up to 50 meV left. The size correction (after Kumagai and Oba) uses a static permittivity of 11.7 to 12.3 by axis. Across a direct gap of only 0.32 eV that permittivity may be too large, and so the correction too small.", "Where Cu has a partly filled d or f shell, its levels are less sure, since r²SCAN misplaces such a shell.", "Each charge's spin was chosen at a k-point that splits degenerate levels, and in PBEsol unless another came close there, so a higher one may be the true one. Only the nearest neighbours are listed, so longer bonds may be left out.", "The remaining notes are on the crystal's structure and ground state.", "r²SCAN puts Cu's and Ag's filled d levels too high, so such a compound's gap is typically 0.6 to 1.1 eV too narrow, and can close."], "caution": "Some of these results are doubtful; see the notes after them.", "values": {"host_band_gap_eV": 1.12, "stable_charges": [0, -1], "further_charges_may_be_stable": true, "transition_levels": [{"charges": "0/-1", "above_valence_band_eV": null, "below_conduction_band_eV": null}], "formation_energy_with_fermi_level_at_valence_band_top_eV": {"0": 0.81, "-1": null, "-2": 2.14}, "formation_energy_with_fermi_level_in_mid_gap_eV": null, "growth_for_these_energies": {"favours_the_defect": "most", "chemical_potentials_from_elements_at_0_K_eV": {"Cu": -0.58, "In": -1.84}, "in_equilibrium_with": ["solid Cu₂InS₃ from Alexandria"]}, "opposite_growth": {"chemical_potentials_from_elements_at_0_K_eV": {"Cu": 0.0, "In": -0.25}, "in_equilibrium_with": ["solid InS from the Materials Project"], "adds_to_formation_energy_eV": 1.01}, "unpaired_electrons": {"0": 2, "-1": 1}}, "structure": {"cell": {"a": 3.932, "c": 5.49}, "sites": [["Cu", "1a", 0, 0, 0], ["In", "1c", 0.5, 0.5, 0.5], ["S", "2g", 0, 0.5, 0.2222]], "relaxed_in": "r²SCAN", "starting_structure": "a calculated one from the Open Quantum Materials Database"}, "ground_state": {"method": "r²SCAN", "program": "our DFT code", "energy_above_hull_meV_per_atom": 0, "magnetic_order": "none"}, "notes_on_the_results": {"notes": ["Aligned by the mean electrostatic potential, HSE06's valence-band top lies 0.68 eV below r²SCAN's, and its conduction-band bottom 0.10 eV above r²SCAN's, whose gap is 0.34 eV with the supercell's settings. Unless it is said below, a deep level stays put while those edges move, so its depth changes by that edge's shift.", "With r²SCAN, VASP also relaxed the states that are stable or nearly so in a larger supercell, of 96 atoms whose images lie 13.5 Å apart, and corrected them likewise. That changed their energies by −0.05 eV at +1, +0.03 eV at 0, +0.03 eV at −1 and −0.03 eV at −2. The results include those changes, while the structures and any other state's energy are the first cell's. Counting from the valence-band top, the first cell alone gave (0/−1) at 0.11 eV. Not all of that is settled.", "At a charge of 0 the hole has a wide orbital made of the band's own states, so that hole's energy is counted from the valence-band top, and moves with it from r²SCAN to HSE06. It isn't clear whether one of its orbitals shifts with a band edge from r²SCAN to HSE06, which leaves its acceptor level (between 0.12 and 0.66 eV above the valence-band top) and its formation energy unsettled.", "At a charge of −1, with one unpaired electron, it has 4 S at 2.31 Å, where In had 4 S at 2.49 Å. At a charge of 0, with two unpaired electrons, it has 4 S at 2.31 Å, where In had 4 S at 2.49 Å.", "The closed shell at a charge of −2 didn't come out stable, but may be, since in r²SCAN the size correction and the valence-band top's move to HSE06's come to over two thirds of its level's height.", "These numbers aren't settled, and are only for information. With the Fermi level at the valence-band top, the formation energy came out at 0.93 eV at a charge of −1. Counted from the valence-band top, the runs put the level (0/−1) at 0.12 eV. In mid-gap the formation energy came out at 0.37 eV.", "With the Fermi level at the valence-band top, the formation energy is 2.23 eV at a charge of +2 and 0.93 eV at +1. By these runs those charges are never stable, and in a larger cell the defect may not keep them.", "Another form of this crystal is 1 meV per atom lower, so this one may be unstable to a distortion that this supercell can't hold."]}, "run_times": {"this_property": ["Our DFT code, r²SCAN single point (4 atoms, 96 k-points): 11 s on 4 vCPUs (AMD EPYC 7R43).", "Our DFT code, HSE06 single point with band energies (4 atoms, 245 k-points, bands at 4 k-points): 37 s on 16 vCPUs (AMD EPYC).", "Our DFT code, r²SCAN single point with band energies (4 atoms, 216 k-points, bands at 4 k-points): 7 s on 4 vCPUs (AMD EPYC).", "Our DFT code, r²SCAN DFPT Γ-point phonons, permittivity and Born charges with their ground state (4 atoms, 490 k-points, 5,415-point k-mesh for the density and further k-points of its own for the field's response): 2.0 min on 4 vCPUs (Intel Xeon Platinum 8488C).", "pydefect, finite-size charge corrections, 26 runs: 2 to 3 s each on 4 vCPUs, summing to 59 s.", "Its runs, timed or not, include those on the perfect crystal, and any on an element, but not those behind its hull of competing phases."]}}